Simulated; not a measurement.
{"formula": "MnSbSe4", "space_group": "C2/m", "property": "altermagnetism and spin splitting", "method": {"name": "r²SCAN+rVV10", "program": "dft", "known_error": "Its classing of a given order agreed with a second analysis for all 137 antiferromagnets in our tests, so it is as sure as the calculated order and structure."}, "notes": ["The values leave out spin–orbit coupling.", "The remaining notes are on the crystal's structure and ground state.", "Without a U, r²SCAN+rVV10 can turn an insulating sulfide or selenide with moments into a metal, as r²SCAN did GaV₄S₈ in our tests, though most such metals had no gap in HSE06 either.", "r²SCAN+rVV10 can give a metal moments that are too large, or that the real one lacks, and can choose the wrong order."], "caution": "The crystal's structure or ground state is in some doubt; see the notes after the results.", "values": {"is_altermagnet": false, "largest_spin_moment_within_a_sphere_μB": 3.16}, "structure": {"cell": {"a": 12.089, "b": 3.7, "c": 6.517, "beta": 99.99}, "sites": [["Mn", "2a", 0, 0, 0], ["Sb", "2d", 0, 0.5, 0.5], ["Se", "4i", 0.129, 0, 0.3413], ["Se", "4i", 0.3804, 0, 0.1043]], "relaxed_in": "r²SCAN+rVV10", "starting_structure": "a calculated one from the Alexandria database"}, "ground_state": {"method": "r²SCAN+rVV10", "program": "dft", "energy_above_hull_meV_per_atom": 39, "magnetic_order": "antiferromagnetic", "kind_of_order_is_decided_in_this_method": false}, "notes_on_the_results": {"notes": ["In the calculated order, spins are parallel out to 3.70 Å, and opposed in all of the Mn–Mn pairs at 6.32 Å and in none at 6.52 Å. The real crystal's pattern can be another.", "It isn't an altermagnet, since a translation takes one spin's atoms to the other's, which makes the two spins' bands the same at every k-point. None of the orders that were searched is one.", "The remaining notes are on the crystal's structure and ground state.", "The magnetic order is undecided, since the lowest states are too close to rank with confidence."]}}